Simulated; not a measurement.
{"formula": "La4Ni3Sn8", "space_group": "Pmm2", "property": "Mössbauer parameters", "of": {"nucleus": "119Sn"}, "method": {"name": "r²SCAN", "program": "dft", "known_error": "In our tests its isomer shifts missed 27 measured ones by 0.12 mm/s on average, and its splittings were typically a quarter off, and too large for tin(II)."}, "notes": ["The parameters are for atoms at rest. Velocities are for the γ ray of 23.87 keV. The splitting has the sign of eQVzz, for the excited level's tabulated quadrupole moment Q of −132 mb (Stone, IAEA, INDC(NDS)-0833, 2021). A site's number counts its element's sites in the structure's order.", "The isomer shift is against CaSnO₃ or SnO₂, from the density at the nucleus by a straight line that is fitted to the measured shifts of 27 sites. How well it ranks similar crystals hasn't been tested.", "Spin–orbit coupling is left out, which can move the gradients at and beside Sn. In our tests it moved some heavy elements' by next to nothing, and Bi's in Bi₂Se₃ by over half.", "Where the asymmetry is near 1, the signs and Vzz's axis say little."], "values": {"sites": {"Sn1": {"isomer_shift_mm_per_s": 1.71, "quadrupole_splitting_mm_per_s": 1.11, "Vzz_1e21_V_per_m2": -13.4, "asymmetry": 0.06, "Vzz_axis": "along c"}, "Sn2": {"isomer_shift_mm_per_s": 1.9, "quadrupole_splitting_mm_per_s": 0.92, "Vzz_1e21_V_per_m2": 9.68, "asymmetry": 0.99}, "Sn3": {"isomer_shift_mm_per_s": 1.88, "quadrupole_splitting_mm_per_s": -0.97, "Vzz_1e21_V_per_m2": 11.2, "asymmetry": 0.53, "Vzz_axis": "along b"}, "Sn4": {"isomer_shift_mm_per_s": 2.01, "quadrupole_splitting_mm_per_s": -2.15, "Vzz_1e21_V_per_m2": 23.8, "asymmetry": 0.74, "Vzz_axis": "along a"}, "Sn5": {"isomer_shift_mm_per_s": 1.89, "quadrupole_splitting_mm_per_s": 0.62, "Vzz_1e21_V_per_m2": -6.68, "asymmetry": 0.9, "Vzz_axis": "along a"}, "Sn6": {"isomer_shift_mm_per_s": 2.02, "quadrupole_splitting_mm_per_s": -2.16, "Vzz_1e21_V_per_m2": 23.4, "asymmetry": 0.85, "Vzz_axis": "along b"}, "Sn7": {"isomer_shift_mm_per_s": 2.22, "quadrupole_splitting_mm_per_s": 1.38, "Vzz_1e21_V_per_m2": -16.4, "asymmetry": 0.36, "Vzz_axis": "along a"}, "Sn8": {"isomer_shift_mm_per_s": 1.71, "quadrupole_splitting_mm_per_s": 1.19, "Vzz_1e21_V_per_m2": -14.3, "asymmetry": 0.17, "Vzz_axis": "along c"}}, "mean_isomer_shift_mm_per_s": 1.92}, "structure": {"cell": {"a": 4.543, "b": 4.529, "c": 18.14}, "sites": [["La", "1a", 0, 0, 0], ["La", "1b", 0, 0.5, 0.217], ["La", "1c", 0.5, 0, 0.5007], ["La", "1d", 0.5, 0.5, 0.7161], ["Ni", "1a", 0, 0, 0.7978], ["Ni", "1b", 0, 0.5, 0.427], ["Ni", "1c", 0.5, 0, 0.2916], ["Sn", "1a", 0, 0, 0.3592], ["Sn", "1a", 0, 0, 0.6601], ["Sn", "1b", 0, 0.5, 0.564], ["Sn", "1b", 0, 0.5, 0.8639], ["Sn", "1c", 0.5, 0, 0.154], ["Sn", "1c", 0.5, 0, 0.8649], ["Sn", "1d", 0.5, 0.5, 0.0539], ["Sn", "1d", 0.5, 0.5, 0.3589]], "relaxed_in": "r²SCAN", "starting_structure": "a calculated one from the Materials Project"}, "ground_state": {"method": "r²SCAN", "program": "dft", "energy_above_hull_meV_per_atom": 1, "magnetic_order": "none"}, "notes_on_the_results": {"notes": ["At Sn2 the asymmetry is so near 1 that the quadrupole splitting and Vzz have no sign.", "By Löwdin's projections, Sn4's valence shell holds 1.43 s and 2.80 p electrons, of which the p orbital along the axis of Vzz holds 0.76 electrons, and the two across it 1.02 each on average; Sn6's valence shell holds 1.44 s and 2.78 p electrons, of which the p orbital along the axis of Vzz holds 0.76 electrons, and the two across it 1.01 each on average; Sn7's valence shell holds 1.44 s and 2.75 p electrons, of which the p orbital along the axis of Vzz holds 1.07 electrons, and the two across it 0.84 each on average. These counts move charge from anions to cations, so they compare only between sites with like neighbours, and to about 0.03 electron. In our tests such counts followed large changes of a gradient, but not always those of about 10%. In a few test crystals an s electron was worth about +3.6 mm/s of shift, and a p electron −0.4."]}, "run_times": {"this_property": ["r²SCAN single point with electric field gradients, 2 runs (15 atoms): 31 s (224 k-points) and 53 s (504 k-points) on 16 vCPUs (AMD EPYC).", "r²SCAN single point (15 atoms, 224 k-points): 42 s on 16 vCPUs (AMD EPYC).", "Together these used 34 vCPU-minutes."]}}